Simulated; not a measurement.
{"series": "dissociative adsorption, as the site's atoms change (reaction: Si₃H₈(g) → SiH(SiH₃)₂* + H*; crystal: Ge; face: (001)-2×1; cover of the other sites: none; site: the two atoms of one dimer)", "what_changes": "the site's atoms", "about": "These values are gathered from the members' own records, and the series may have further members that aren't given here. A pair of members is compared in the methods that have both. The methods disagree on it if two put it in opposite orders, each by more than any stated margin, and it's otherwise too close to tell if one is within that margin. Signs are counted likewise. A percentage is null where the mean size is within the margin. Agreement between methods doesn't show that they're right.", "quantities": [{"quantity": "the adsorption energy, in eV", "methods_and_checks": ["Plane-wave PAW DFT on slabs in the DFT code, with no zero-point terms. A learned potential proposed the structures, r²SCAN+rVV10 converged them, and any other method is a single point on those. This sort of step missed our check against measurements. Against 3 measured activation energies of hydrides' and HCl's sticking on Si(001) and Ge(001), with zero-point terms added and the lowest of our mechanisms for each, r²SCAN+rVV10 was off by 0.33 eV on average (98% of their mean size), and too low in each. On the same structures the error was 0.26 eV (77%) in HSE06-D3(BJ), 0.21 eV (62%) in rev-vdW-DF2, 0.19 eV (57%) in RPBE. An apparent activation energy of sticking is only a rough measure of the saddle's energy from the gas. RPBE has no dispersion term, so can put a state that dispersion binds, as it does a large adsorbed molecule, far too high. The methods' agreement is therefore also counted without it."], "members": [{"member": "at the two atoms of one dimer (bare Ge and bare Ge)", "r²SCAN+rVV10": -0.75, "HSE06-D3(BJ)": -1.07, "rev-vdW-DF2": -0.63, "RPBE": 0.49}, {"member": "at the two atoms of one dimer (bare Ge and bare Sn)", "note": "Its own record lists a doubt.", "r²SCAN+rVV10": -0.71, "HSE06-D3(BJ)": -0.94, "rev-vdW-DF2": -0.62, "RPBE": 0.27}], "agreement": {"margin": 0.03, "all methods but RPBE": {"on_each_member's_sign": {"agree": 2, "disagree": 0}, "on_each_pair's_order": {"agree": 0, "disagree": 0, "too_close_to_tell": 1}}, "all methods": {"on_each_member's_sign": {"agree": 0, "disagree": 2}, "on_each_pair's_order": {"agree": 0, "disagree": 1}}, "HSE06-D3(BJ) against r²SCAN+rVV10": {"on_each_member's_sign": {"agree": 2, "disagree": 0}, "on_each_pair's_order": {"agree": 1, "disagree": 0}, "mean_difference": -0.275, "mean_absolute_difference_as_percent_of_the_mean_size": 37.7, "mean_absolute_difference_in_changes_between_members_as_percent_of_their_mean_size": 225.0}, "rev-vdW-DF2 against r²SCAN+rVV10": {"on_each_member's_sign": {"agree": 2, "disagree": 0}, "on_each_pair's_order": {"agree": 0, "disagree": 0, "too_close_to_tell": 1}, "mean_difference": 0.105, "mean_absolute_difference_as_percent_of_the_mean_size": 14.4, "mean_absolute_difference_in_changes_between_members_as_percent_of_their_mean_size": 75.0}, "RPBE against r²SCAN+rVV10": {"on_each_member's_sign": {"agree": 0, "disagree": 2}, "on_each_pair's_order": {"agree": 0, "disagree": 1}, "mean_difference": 1.11, "mean_absolute_difference_as_percent_of_the_mean_size": 152.1, "mean_absolute_difference_in_changes_between_members_as_percent_of_their_mean_size": 650.0}}}, {"quantity": "the reaction energy, in eV", "methods_and_checks": ["Plane-wave PAW DFT on slabs in the DFT code, with no zero-point terms. A learned potential proposed the structures, r²SCAN+rVV10 converged them, and any other method is a single point on those. This sort of step missed our check against measurements. Against 3 measured activation energies of hydrides' and HCl's sticking on Si(001) and Ge(001), with zero-point terms added and the lowest of our mechanisms for each, r²SCAN+rVV10 was off by 0.33 eV on average (98% of their mean size), and too low in each. On the same structures the error was 0.26 eV (77%) in HSE06-D3(BJ), 0.21 eV (62%) in rev-vdW-DF2, 0.19 eV (57%) in RPBE. An apparent activation energy of sticking is only a rough measure of the saddle's energy from the gas. RPBE has no dispersion term, so can put a state that dispersion binds, as it does a large adsorbed molecule, far too high. The methods' agreement is therefore also counted without it."], "members": [{"member": "at the two atoms of one dimer (bare Ge and bare Ge)", "r²SCAN+rVV10": -2.05, "HSE06-D3(BJ)": -2.31, "rev-vdW-DF2": -1.65, "RPBE": -0.69}, {"member": "at the two atoms of one dimer (bare Ge and bare Sn)", "note": "Its own record lists a doubt.", "r²SCAN+rVV10": -1.76, "HSE06-D3(BJ)": -2.04, "rev-vdW-DF2": -1.36, "RPBE": -0.4}], "agreement": {"margin": 0.03, "all methods but RPBE": {"on_each_member's_sign": {"agree": 2, "disagree": 0}, "on_each_pair's_order": {"agree": 1, "disagree": 0}}, "all methods": {"on_each_member's_sign": {"agree": 2, "disagree": 0}, "on_each_pair's_order": {"agree": 1, "disagree": 0}}, "HSE06-D3(BJ) against r²SCAN+rVV10": {"on_each_member's_sign": {"agree": 2, "disagree": 0}, "on_each_pair's_order": {"agree": 1, "disagree": 0}, "mean_difference": -0.27, "mean_absolute_difference_as_percent_of_the_mean_size": 14.2, "mean_absolute_difference_in_changes_between_members_as_percent_of_their_mean_size": 6.9}, "rev-vdW-DF2 against r²SCAN+rVV10": {"on_each_member's_sign": {"agree": 2, "disagree": 0}, "on_each_pair's_order": {"agree": 1, "disagree": 0}, "mean_difference": 0.4, "mean_absolute_difference_as_percent_of_the_mean_size": 21.0, "mean_absolute_difference_in_changes_between_members_as_percent_of_their_mean_size": 0.0}, "RPBE against r²SCAN+rVV10": {"on_each_member's_sign": {"agree": 2, "disagree": 0}, "on_each_pair's_order": {"agree": 1, "disagree": 0}, "mean_difference": 1.36, "mean_absolute_difference_as_percent_of_the_mean_size": 71.4, "mean_absolute_difference_in_changes_between_members_as_percent_of_their_mean_size": 0.0}}}]}